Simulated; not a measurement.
{"formula": "Cs3ReF8", "space_group": "P6_3mc", "property": "band gap", "method": {"name": "HSE06, without phonons or spin–orbit coupling", "program": "dft", "known_error": "In our one test on a magnet of a 4d or 5d metal HSE06's gap was about 2 eV wider than the measured one, and in 44 magnetic insulators of 3d metals it missed by 0.7 eV on average."}, "notes": ["The least direct gap is taken within one spin.", "HSE06's band edges were sought on its k-mesh, at points where the ground state's bands lie at or near their edges, and where its own levels pointed to a narrower gap. So a place that symmetry doesn't fix is usually taken from those bands, and is only rough.", "Excitations within a partly filled d shell can absorb light far below this gap.", "Spin–orbit coupling, which is left out, may change this gap.", "Coordinates of k are in the reciprocal axes of the conventional cell.", "The remaining notes are on the crystal's structure and ground state.", "The magnetic orders were compared without spin–orbit coupling, which is strong on Re, and can change which is lowest.", "r²SCAN can choose the wrong magnetic order, or give one to a crystal that really has none."], "caution": "The crystal's structure or ground state is in some doubt; see the notes after the results.", "structure": {"cell": {"a": 8.937, "c": 6.953}, "sites": [["Cs", "6c", 0.1584, 0.8416, 0], ["Re", "2b", "1/3", "2/3", 0.4933], ["F", "2a", 0, 0, 0.2539], ["F", "2b", "1/3", "2/3", 0.773], ["F", "6c", 0.2115, 0.7885, 0.5724], ["F", "6c", 0.4301, 0.5699, 0.3167]], "relaxed_in": "r²SCAN", "starting_structure": "a guess, made by putting other elements into another crystal's structure, and relaxing or resizing it with learned potentials"}, "values": {"band_gap_eV": 3.69, "gap_type": "between opposite spins", "valence_top_at": "K", "conduction_bottom_at": "A", "least_direct_gap_eV": 4.1, "least_direct_gap_at": "near k = (0.33, 0.33, 0.33)", "band_gap_with_spin_orbit_eV": null}, "ground_state": {"method": "r²SCAN", "program": "dft", "energy_above_hull_meV_per_atom": 0, "band_gap_eV": 2.26, "band_gap_with_spin_orbit_eV": 2.01, "magnetic_order": "ferromagnetic", "kind_of_order_is_decided_in_this_method": false}, "notes_on_the_results": {"notes": ["The valence top is in the majority spin, and the conduction bottom in the other.", "HSE06 with spin–orbit coupling isn't set up here for magnets. The change that the coupling makes in r²SCAN would leave a gap of 3.44 eV, but what it does to this partly filled shell there needn't hold in HSE06.", "The remaining notes are on the crystal's structure and ground state.", "The magnetic order is undecided, since the lowest states are too close to rank with confidence."]}, "run_times": {"this_property": ["HSE06 single point with band energies (24 atoms, 3×3×3 k-mesh, bands at 4 k-points, spin-polarised): 55 s on 16 vCPUs (AMD EPYC)."]}}